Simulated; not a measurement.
{"formula": "C12H22ClNO4", "space_group": "P2_1", "property": "relaxed structure and formation energy", "method": {"name": "r²SCAN+rVV10", "program": "dft", "known_error": "On molecular and organic crystals with hydrogen in our tests, none with a Hubbard U, it put 14 formation energies 0.1 eV per atom below their measured enthalpies, and made volumes 5% too small, on average. Its competing phases and elements may have used any of our builds. Put on one zero, their energies agreed within 0.13 meV per atom in nine of ten, but about one magnetic run in fifty ended in another state."}, "notes": ["The hull is built from a list of measured and predicted phases of these elements, in the same method. Most of those were relaxed by a learned potential and then loosely by DFT, which in a few left the potential's cell as it was.", "The formation energy leaves out zero-point energy, which matters with so much hydrogen, and in our tests those of compounds rich in N–H bonds lay 0.06 to 0.19 eV per atom below their measured enthalpies.", "The cohesive energy is relative to free atoms, and not to free molecules.", "An organic compound can lie far above the hull and still keep, since its bonds change only over high barriers.", "The groups are judged by their atoms' distances, and leave out bonds to metals.", "A label such as C1 counts that element's sites, in the structure's order.", "The formation energy is relative to graphite, H₂ molecules, O₂ molecules, N₂ molecules and Cl₂ molecules.", "Our list of phases has no other structure of this formula, so none was compared.", "In a crystal of molecules, the gap in r²SCAN+rVV10 was typically 35 to 45% narrower than by G₀W₀ in our tests."], "structure": {"cell": {"a": 6.165, "b": 7.73, "c": 13.803, "beta": 100.13}, "sites": [["C", "2a", -0.009, 0, 0.3169], ["C", "2a", 0.0131, 0.5832, 0.5833], ["C", "2a", -0.0011, 0.6072, 0.3129], ["C", "2a", 0.0087, 0.612, 0.992], ["C", "2a", 0.0471, 0.6518, 0.2102], ["C", "2a", 0.1757, 0.8676, 0.3216], ["C", "2a", 0.1747, 0.5149, 0.1646], ["C", "2a", 0.2123, 0.1571, 0.4604], ["C", "2a", 0.3917, 0.0192, 0.4677], ["C", "2a", 0.3982, 0.9416, 0.3664], ["C", "2a", 0.4011, 0.4782, 0.2253], ["C", "2a", 0.4781, 0.8283, 0.8116], ["H", "2a", 0.0198, 0.0989, 0.2638], ["H", "2a", 0.0599, 0.4869, 0.5325], ["H", "2a", 0.0604, 0.6351, 0.9217], ["H", "2a", 0.0355, 0.4733, 0.3349], ["H", "2a", 0.0998, -0.0001, 0.0136], ["H", "2a", 0.0786, 0.223, 0.9857], ["H", "2a", 0.1076, 0.1798, 0.8394], ["H", "2a", 0.0747, 0.3981, 0.1524], ["H", "2a", 0.1392, 0.6844, 0.5907], ["H", "2a", 0.1668, 0.4396, 0.7138], ["H", "2a", 0.1744, 0.132, 0.6838], ["H", "2a", 0.2068, 0.2135, 0.5325], ["H", "2a", 0.2533, 0.2632, 0.4138], ["H", "2a", 0.3083, 0.6887, 0.0753], ["H", "2a", 0.3033, 0.4893, 0.0331], ["H", "2a", 0.3569, 0.916, 0.5174], ["H", "2a", 0.3824, 0.4476, 0.301], ["H", "2a", 0.4404, 0.0413, 0.3167], ["H", "2a", 0.4676, 0.0981, 0.134], ["H", "2a", 0.4475, 0.5736, 0.5009], ["H", "2a", 0.4796, 0.3383, 0.6299], ["H", "2a", 0.496, 0.0934, 0.7715], ["O", "2a", 0.14, 0.7179, 0.3773], ["O", "2a", 0.1807, 0.8035, 0.225], ["O", "2a", 0.281, 0.8276, 0.8111], ["O", "2a", 0.3874, 0.1978, 0.1578], ["N", "2a", 0.2101, 0.5778, 0.0657], ["Cl", "2a", 0.44, 0.374, 0.923]], "relaxed_in": "r²SCAN+rVV10", "before_relaxation": {"source": "a measured one from the Crystallography Open Database", "space_group": "P2_1", "cell": {"a": 6.233, "b": 7.936, "c": 14.154, "beta": 99.71}, "sites": [["C", "2a", 0.0034, 0, 0.3153], ["C", "2a", 0.0056, 0.5809, 0.589], ["C", "2a", 0.0164, 0.6129, 0.3104], ["C", "2a", 0.0165, 0.6264, 0.997], ["C", "2a", 0.0637, 0.6599, 0.2113], ["C", "2a", 0.1833, 0.8695, 0.3213], ["C", "2a", 0.1865, 0.5281, 0.163], ["C", "2a", 0.2148, 0.1517, 0.4556], ["C", "2a", 0.3888, 0.0174, 0.4645], ["C", "2a", 0.4007, 0.9401, 0.3664], ["C", "2a", 0.4126, 0.4895, 0.2201], ["C", "2a", 0.4725, 0.8405, 0.8152], ["H", "2a", 0.0268, 0.0865, 0.2698], ["H", "2a", 0.0514, 0.498, 0.5461], ["H", "2a", 0.0537, 0.6678, 0.9381], ["H", "2a", 0.0579, 0.497, 0.326], ["H", "2a", 0.0646, 0.0236, 0.0151], ["H", "2a", 0.0703, 0.2087, 0.977], ["H", "2a", 0.0729, 0.1881, 0.8309], ["H", "2a", 0.1008, 0.424, 0.1542], ["H", "2a", 0.1123, 0.671, 0.5974], ["H", "2a", 0.1353, 0.4465, 0.7082], ["H", "2a", 0.1372, 0.1263, 0.6868], ["H", "2a", 0.2063, 0.1966, 0.5186], ["H", "2a", 0.2533, 0.2433, 0.4163], ["H", "2a", 0.2953, 0.6905, 0.0758], ["H", "2a", 0.3005, 0.5191, 0.0406], ["H", "2a", 0.3565, 0.93, 0.5079], ["H", "2a", 0.3983, 0.4694, 0.2863], ["H", "2a", 0.4454, 0.0257, 0.3248], ["H", "2a", 0.4611, 0.1341, 0.1412], ["H", "2a", 0.4715, 0.5665, 0.509], ["H", "2a", 0.4912, 0.351, 0.6262], ["H", "2a", 0.4965, 0.0884, 0.7812], ["O", "2a", 0.1426, 0.7248, 0.374], ["O", "2a", 0.1967, 0.8069, 0.2275], ["O", "2a", 0.2811, 0.8363, 0.8166], ["O", "2a", 0.3926, 0.2141, 0.1576], ["N", "2a", 0.2191, 0.5939, 0.0667], ["Cl", "2a", 0.4411, 0.3916, 0.9244]]}}, "values": {"formation_energy_eV_per_atom": -0.371, "energy_above_hull_meV_per_atom": 135, "cohesive_energy_eV_per_atom": 4.41, "band_gap_eV": 5.03, "gap_is_direct": false, "least_direct_gap_eV": 5.07, "density_g_per_cm3": 1.44, "volume_Å3_per_atom": 8.09, "magnetic_order": "none", "covalent_groups_of_non_metals_per_formula_unit": {"C12H22NO4": 1}, "dimensions_of_bonding": 0, "is_polar": true, "nearest_neighbours_Å": {"H–O": 1.0, "H–N": 1.04, "C–H": 1.09, "C–O": 1.21, "H–Cl": 2.03}, "neighbours": {"C1, C2, C8, C9, C10 and C11": "2 H at 1.09 to 1.10 Å (106 to 108° apart) and 2 C at 1.51 to 1.53 Å (C–C–C 110 to 115°)", "C3": "2 H at 1.09 Å (108° apart), 1 O at 1.42 Å and 1 C at 1.54 Å (O–C–C 104°)", "C4": "3 H at 1.09 Å and 1 N at 1.48 Å", "C5": "1 H at 1.09 Å, 1 O at 1.43 Å and 2 C at 1.52 and 1.54 Å", "C6": "2 O at 1.43 Å and 2 C at 1.51 and 1.52 Å", "C7": "1 H at 1.09 Å, 1 N at 1.50 Å and 2 C at 1.52 Å", "C12": "2 O at 1.21 and 1.33 Å (125° apart) and 1 C at 1.51 Å", "H1, H2, H3, H4, H5, H6, H7, H8, H9, H10, H11, H12, H13, H16, H17, H18, H20, H21 and H22": "1 C at 1.09 to 1.10 Å", "H14 and H15": "1 N at 1.04 to 1.05 Å, facing 1 Cl at 2.06 to 2.11 Å (N–H···Cl 158 to 165°)", "H19": "1 O at 1.00 Å, facing 1 Cl at 2.03 Å (O–H···Cl 167°)", "O1 and O2": "2 C at 1.42 to 1.43 Å (107 to 108° apart)", "O3": "1 C at 1.21 Å", "O4": "1 H at 1.00 Å and 1 C at 1.33 Å", "N": "2 H at 1.04 and 1.05 Å (104° apart) and 2 C at 1.48 and 1.50 Å (C–N–C 116°)", "Cl": "3 H (1 at 2.03, 1 at 2.06 and 1 at 2.11 Å)"}, "lowest_mixture_of_other_formulas": [{"formula": "CH4", "space_group": "I-43m", "share_of_atoms": 0.312, "formation_energy_eV_per_atom": -0.258, "structure_is_from": "the Materials Project"}, {"formula": "H2O", "space_group": "R-3", "share_of_atoms": 0.3, "formation_energy_eV_per_atom": -1.067, "structure_is_from": "the Materials Project"}, {"formula": "C", "share_of_atoms": 0.237}, {"formula": "NH4Cl", "space_group": "P-43m", "share_of_atoms": 0.15, "formation_energy_eV_per_atom": -0.706, "structure_is_from": "the Materials Project"}], "energy_above_that_mixture_meV_per_atom": 135}, "measured": ["Measured at an unlisted temperature: a = 6.233 Å, b = 7.936 Å, c = 14.154 Å and β = 99.71° (Frey et al., Zeitschrift für Kristallographie - New Crystal Structures 219, 193, 2004; COD 8100074). The relaxed volume is 6.2% smaller. In the measured cell, the relaxed fractional coordinates put every atom but H within 0.13 Å of its measured place, and every H within 0.32 Å. A measured place of H is often rough, above all where it was found with X-rays, which hardly see H and put it too near the atom that it is bonded to."], "notes_on_the_results": {"notes": ["DFT reaches this structure both by itself and after a learned potential has taken the relaxation's first steps. No distortion of lower symmetry was looked for, except any that an order of spins or orbitals brings, so the crystal may be unstable against one.", "Its volume ends 6% smaller than in the measured structure from which it began. The calculation leaves out thermal and zero-point expansion.", "The strongest bonds, judged by their lengths, form separate C₁₂H₂₂O₄N groups and single Cl atoms, and the shortest contact between those is H–Cl at 2.03 Å. Between atoms other than H it is C–O at 2.98 Å.", "No moments survive from a start with parallel spins.", "The band gap is indirect, from Γ to the zone-boundary point k = (0.5, 0, 0). The least direct gap lies at Γ. Here k is in the reciprocal axes of the conventional cell."]}, "run_times": {"relaxation_and_ground_state": ["The learned potential PET-MAD, first guess at the structure, which DFT may not use (80 atoms): 68 s on 4 vCPUs (AMD EPYC).", "r²SCAN+rVV10 single point, 2 runs (80 atoms, 16 k-points, spin-polarised): 28 to 45 s each on 16 vCPUs (Intel Xeon).", "r²SCAN+rVV10 relaxation, 3 runs (80 atoms): from 26 s (12 k-points, 13 steps) to 51 s (60 k-points, 2 steps) on 16 vCPUs, summing to 1.8 min.", "r²SCAN+rVV10 single point with band energies, 2 runs (80 atoms, 16 k-points): 28 s (bands at 35 k-points) and 1.7 min (bands at 56 k-points) on 16 vCPUs.", "Together these used 87 vCPU-minutes."]}}